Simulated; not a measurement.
{"formula": "TlMoHBr6", "space_group": "C2", "property": "orbital make-up of the electronic states", "method": {"name": "r²SCAN+U+rVV10 (U = 2.7 eV on Mo), with Löwdin's projections of the states", "program": "our DFT code", "known_error": "In our tests on eleven compounds of Cr to Ni, VASP's U, which acts on other orbitals than our DFT code's, gave the d states 1 to 9 points more of the valence edge, in one made the lowest empty state another band's, and moved the d states' centre up by up to 0.4 eV and the anion's p down by up to 0.6 in the five where those were compared, while another choice of orbitals often changes a share by 10 to 60% of itself."}, "notes": ["Our DFT code projects the states on free atoms' orbitals, made orthogonal by Löwdin's method, and our own script averages over energy, so counts and shares are approximate.", "A shell's centre is the mean energy of the middle 80% of its filled states, over all its element's atoms, and its marks are the means around their 10% and 90% points. Its count includes its share of the bonds, so a formally empty shell has one too.", "Energies are from the valence-band top, and states are counted down to −12 eV, or −17 for Tl 6s, Tl 6p, Mo 4d and Br 4p. A shell may have gaps between its marks, so its centre is a mean and needn't be a level. Weight in a distant band can pull a mark far out, and the centre too.", "The U lowers the filled states of the shell that it acts on and raises the empty ones, so these figures depend on its size.", "The shares of the highest filled and the lowest empty state are means over any states that are degenerate with them. Those within 0.3 eV can differ, since a flatter band nearby can outweigh that state.", "The rest of the states lies in shells that aren't named, such as most elements' outer s, or in no orbital, as between the atoms. Most metals' empty p shells aren't projected on, so their neighbours' counts and shares take in part of that weight.", "These states are calculated without spin–orbit coupling, which would split Br 4p and Tl 6p.", "The remaining notes are on the crystal's structure and ground state.", "r²SCAN+U+rVV10 can choose the wrong magnetic order, or give one to a crystal that really has none."], "caution": "The crystal's structure or ground state is in some doubt; see the notes after the results.", "structure": {"cell": {"a": 6.924, "b": 12.813, "c": 6.562, "beta": 112.99}, "sites": [["Tl", "2a", 0, 0, 0], ["Mo", "2a", 0, 0.3086, 0], ["H", "2b", 0, 0.3092, 0.5], ["Br", "4c", 0.2131, 0.3018, 0.7438], ["Br", "4c", 0.237, 0.4542, 0.2486], ["Br", "4c", 0.2446, 0.6693, 0.7508]], "relaxed_in": "r²SCAN+U+rVV10 (U = 2.7 eV on Mo)", "starting_structure": "a calculated one from the Alexandria database"}, "values": {"filled_shells": {"Tl 6s": {"electrons_per_atom": 1.7, "centre_eV": -4.35, "lower_mark_eV": -6.6, "upper_mark_eV": -0.1}, "Tl 6p": {"electrons_per_atom": 1.1, "centre_eV": null, "lower_mark_eV": null, "upper_mark_eV": -1.5}, "Mo 4d": {"electrons_per_atom": 4.6, "centre_eV": -3.08, "lower_mark_eV": -6.0, "upper_mark_eV": -0.9}, "H 1s": {"electrons_per_atom": 0.6, "centre_eV": -6.37, "lower_mark_eV": -6.7, "upper_mark_eV": -4.7}, "Br 4p": {"electrons_per_atom": 5.3, "centre_eV": -2.46, "lower_mark_eV": -4.6, "upper_mark_eV": -1.0}}, "shares_within_0.3_eV_of_the_valence_band_top_percent": {"Br 4p": 59, "Tl 6s": 33, "Mo 4d": 4, "Tl 6p": 1, "the rest": 2}, "shares_within_0.3_eV_of_the_conduction_band_bottom_percent": {"Br 4p": 59, "Tl 6s": 30, "Mo 4d": 7, "Tl 6p": 1, "the rest": 2}, "shares_of_the_highest_filled_state_percent": {"Br 4p": 62, "Tl 6s": 32, "Mo 4d": 4, "Tl 6p": 1, "the rest": 1}, "shares_of_the_lowest_empty_state_percent": {"Br 4p": 58, "Tl 6s": 30, "Mo 4d": 8, "Tl 6p": 1, "the rest": 2}}, "ground_state": {"method": "r²SCAN+U+rVV10", "program": "our DFT code", "energy_above_hull_meV_per_atom": 69, "magnetic_order": "antiferromagnetic"}, "notes_on_the_results": {"notes": ["Part of Tl 6p lies far down, among the s bands, which pull its lower mark down to −14.8 eV, and can pull its centre too, which comes out at −5.65 eV, so neither is given as a value.", "The remaining notes are on the crystal's structure and ground state.", "The crystal's relaxation began in space group P1 with 9 atoms in the primitive cell, and ended within 0.03 Å of the higher symmetry of space group C2.", "The gap in r²SCAN+U+rVV10 may be too narrow, but a U on Mo or W can also open a gap in a crystal that is really a metal."]}, "run_times": {"this_property": ["Our DFT code, r²SCAN+U+rVV10 single point with density of states (18 atoms, 75 k-points, 405-point k-mesh for the density of states, spin-polarised): 6.0 min on 16 vCPUs (Intel Xeon)."]}}